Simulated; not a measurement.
{"formula": "Y2Ni2SiC", "space_group": "Immm", "property": "plasma frequency and Fermi velocity", "method": {"name": "r²SCAN", "program": "The DFT code and BoltzTraP2 26.3.1", "known_error": "In our tests on 28 metals, its plasma frequencies missed the measured ones by 13% in the median and were mostly too high, most of all in the magnets Fe and FeSn, at 1.7 and 2.6 times the measured."}, "notes": ["BoltzTraP2 interpolated the bands from 356 irreducible k-points. The sums over the Fermi surface are at 300 K, without spin–orbit coupling. The plasma frequency is Drude's, unscreened. All electrons are taken to have one mean free path λ, which isn't calculated. Correlations that make electrons heavier are left out."], "values": {"plasma_frequency_eV": 3.6, "rms_fermi_velocity_1e5_m_per_s": 3.33, "resistivity_times_mean_free_path_1e-16_ohm_m2": 15.1, "lowest_plasma_frequency_eV": 1.96, "highest_plasma_frequency_eV": 5.01, "resistivity_times_mean_free_path_along_best_axis_1e-16_ohm_m2": 8.29, "resistivity_times_mean_free_path_along_worst_axis_1e-16_ohm_m2": 42.0}, "structure": {"cell": {"a": 3.818, "b": 6.094, "c": 8.55}, "sites": [["Y", "4i", 0, 0, 0.3065], ["Ni", "4g", 0, 0.2063, 0], ["Si", "2b", 0, 0.5, 0.5], ["C", "2d", 0.5, 0, 0.5]], "relaxed_in": "r²SCAN", "starting_structure": "a calculated one, made by putting other elements into a structure from the Materials Project or the Crystallography Open Database and relaxing it with the learned potential PET-OMat"}, "ground_state": {"method": "r²SCAN", "program": "dft", "energy_above_hull_meV_per_atom": 51, "magnetic_order": "none"}, "notes_on_the_results": {"notes": ["The plasma frequency is 5.01 eV along a, 3.16 along b and 1.96 along c, with a root mean square of 3.60. On their own k-mesh, these sums have 0.74 states per eV and atom at the Fermi level.", "The resistivity times λ is 8.29 × 10⁻¹⁶ Ω m² along a, 18.7 along b and 42.0 along c, with a harmonic mean of 15.1."]}, "run_times": {"this_property": ["r²SCAN single point with band energies (6 atoms, 576 k-points, bands at 136 k-points): 17 s on 4 vCPUs (AMD EPYC).", "r²SCAN single point with band energies, 2 runs (6 atoms, 576 k-points): 7 s (bands at 356 k-points) and 8 s (bands at 320 k-points) on 16 vCPUs (AMD EPYC).", "BoltzTraP2, band interpolation and Boltzmann transport, 2 runs (6 atoms, 4 bands): 4 s (136 irreducible k-points) and 5 s (356 irreducible k-points) on 4 vCPUs (AMD EPYC).", "Together these used 5.7 vCPU-minutes."]}}